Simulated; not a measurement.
{"formula": "Ba2GaBiP", "space_group": "P2_1/m", "property": "band gap", "method": {"name": "HSE06, without phonons or spin–orbit coupling, but for the values that name the coupling", "program": "dft", "known_error": "In our tests HSE06 closed several narrow gaps, of up to 0.3 eV, and an optical one of 0.75 eV. A zero can also be false where the real crystal has a lower symmetry."}, "structure": {"cell": {"a": 7.647, "b": 4.647, "c": 10.226, "beta": 107.79}, "sites": [["Ba", "2e", 0.2127, 0.25, 0.395], ["Ba", "2e", 0.2436, 0.25, 0.9801], ["Ga", "2e", 0.5223, 0.25, 0.7229], ["Bi", "2e", 0.6864, 0.25, 0.2963], ["P", "2e", 0.83, 0.25, 0.8309]], "relaxed_in": "r²SCAN+rVV10", "starting_structure": "a calculated one from the Alexandria database"}, "values": {"band_gap_eV": 0.0, "band_gap_with_spin_orbit_eV": 0.0}, "ground_state": {"method": "r²SCAN+rVV10", "program": "dft", "energy_above_hull_meV_per_atom": 49, "band_gap_eV": 0.0, "band_gap_with_spin_orbit_eV": 0.0, "magnetic_order": "none"}, "notes_on_the_results": {"notes": ["When HSE06 is made self-consistent with spin–orbit coupling, there is still no gap."]}, "run_times": {"this_property": ["HSE06 single point with band energies (10 atoms, 50 k-points, bands at 10 k-points): 21 s on 16 vCPUs (AMD EPYC).", "r²SCAN+SOC single point with band energies (10 atoms, 90 k-points, with a search for the band edges over many further k-points): 20 s on 16 vCPUs (AMD EPYC).", "HSE06+SOC single point with band energies (10 atoms, 50 k-points, bands at 4 k-points): 2.1 min on 32 vCPUs (AMD EPYC).", "r²SCAN single point (10 atoms, 32 k-points): 9 s on 4 vCPUs (AMD EPYC).", "r²SCAN single point (10 atoms, 270 k-points): 10 s on 16 vCPUs (AMD EPYC).", "r²SCAN single point with band energies (10 atoms, 140 k-points, bands at 216 k-points): 12 s on 16 vCPUs (AMD EPYC).", "Together these used 84 vCPU-minutes."]}}